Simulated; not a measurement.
{"formula": "Ba3SiO5", "space_group": "I4/mcm", "property": "point defect", "of": {"defect": "interstitial O"}, "method": {"name": "HSE06 supercell at one k-point, with the atoms held where r²SCAN left them after a search in PBEsol, and corrected for its size", "program": "VASP 6.6.1, with our DFT code for the band gap and the permittivities, and pydefect 0.10.1 for the correction", "known_error": "This sort of defect wasn't checked systematically, but donors' levels deeper than 0.1 eV were 0.3 eV from measured ones on average, and anion vacancies' 0.5 eV."}, "notes": ["Charges from 0 to −2 were calculated, in a supercell of 72 atoms whose images lie 10.3 Å apart. There, at one mean-value k-point, away from Γ, VASP relaxed nine defect structures with PBEsol, and then, with r²SCAN, the best at each charge that the defect held. A relaxation stops, often at its first step in the second functional, once it is predicted to gain under 4 meV more in the first or 8 meV in the second, and that gain is counted. One that runs out of steps may have up to 50 meV left. The size correction (after Kumagai and Oba) uses a static permittivity of 20 to 28 by axis.", "Only its likeliest places were calculated, so a lower one may have been missed. Only the nearest neighbours are listed, so longer bonds may be left out.", "The remaining notes are on the crystal's structure and ground state.", "The gap in r²SCAN is typically 20 to 30% too narrow, by our tests."], "caution": "Some of these results are doubtful; see the notes after them.", "structure": {"cell": {"a": 7.299, "c": 11.273}, "sites": [["Ba", "4a", 0, 0, 0.25], ["Ba", "8h", 0.1824, 0.6824, 0], ["Si", "4b", 0, 0.5, 0.25], ["O", "4c", 0, 0, 0], ["O", "16l", 0.1272, 0.6272, 0.3373]], "relaxed_in": "r²SCAN", "starting_structure": "a measured one from the Crystallography Open Database"}, "values": {"host_band_gap_eV": 5.01, "stable_charges": [0, -2], "further_charges_may_be_stable": true, "transition_levels": [{"charges": "0/-2", "above_valence_band_eV": 2.73, "below_conduction_band_eV": 2.29}]}, "ground_state": {"method": "r²SCAN", "program": "our DFT code", "energy_above_hull_meV_per_atom": 0, "magnetic_order": "none"}, "notes_on_the_results": {"notes": ["VASP then ran HSE06 on three of the defect's structures and on the perfect cell, with the atoms held. Those are the states that were stable in r²SCAN or might become so, and the hybrid hasn't tested any other charge. The valence-band top is the perfect cell's highest level, moved by r²SCAN's step from its k-point to the true top, and the gap of 5.0 eV is HSE06's by our DFT code.", "As the Fermi level rises through the gap, the defect's charge goes from 0 to −2. (0/−2) lies 2.73 eV above the valence-band top and 2.29 eV below the conduction-band bottom. It takes more than one electron at once (negative U), and there the charge −1 lies 0.86 eV higher. No positive state was found to be stable in the gap.", "Counting from the valence-band top, the study from r²SCAN's energies, in the same gap, has (0/−2) at 2.69 eV.", "At a charge of −2, it has 1 Si at 1.73 Å and 3 Ba at 2.36 to 2.56 Å. At a charge of 0, it has 1 O at 1.44 Å, and one O atom has moved 0.7 Å away from it.", "No run was made at a positive charge, since the search stops where PBEsol shows no level of the defect's own for more holes, so such a state isn't ruled out.", "HSE06 often makes so wide a gap too narrow, by a few tenths of an eV or, in the widest, by over 2 eV, so levels may lie further from one edge or both than is given, and one just inside the true gap may be missed."]}, "run_times": {"this_property": ["Our DFT code, r²SCAN single point (18 atoms, 32 k-points): 8 s on 4 vCPUs (AMD EPYC).", "Our DFT code, HSE06 single point with band energies (18 atoms, 16 k-points, bands at 1 k-point): 31 s on 16 vCPUs (AMD EPYC).", "Our DFT code, r²SCAN single point with band energies (18 atoms, 75 k-points, bands at 4 k-points): 6 s on 4 vCPUs (AMD EPYC).", "Our DFT code, r²SCAN DFPT Γ-point phonons, permittivity and Born charges with their ground state (18 atoms, 32 k-points, 32-point k-mesh for the density and further k-points of its own for the field's response): 26 s on 16 vCPUs (AMD EPYC).", "pydefect, finite-size charge corrections, 8 runs: 2 to 3 s each on 4 vCPUs, summing to 17 s.", "Its runs, timed or not, include those on the perfect crystal, and the semilocal search for the defect's structures."]}}